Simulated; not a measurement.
{"material": "amorphous SiO₂/largely crystalline HfO₂ with an oxide layer of 50% Ca and 50% Mg", "family": "dipole layers between amorphous silica and largely crystalline hafnia", "design": {"dopant": "Mg", "codopant": "Ca", "share": 50}, "added_cations_1e14_per_cm2": {"Ca": 3.63, "Mg": 3.63}, "method": "Learned potentials made this structure. NEP89 quenched the two films, and PET-MAD relaxed them, and then, with every mass set to 25 u, melted the middle of the stack at 5000 K, held it at 3200 K for 4.5 ps, cooled it to 1400 K in 9 ps and then to 100 K, and relaxed it. r²SCAN at 500 eV (PAW, Γ point, dipole correction) then relaxed it for up to 12 steps, towards 0.12 eV/Å. Atoms tagged 0 stayed where the potentials put them, and those tagged 2 moved as one body. The undoped stacks' and crystalline oxides' values were calculated beforehand in the DFT code, with the same PAW files. A threshold shift is the vacuum step of a blank, which is the same stack with a layer of HfO₂, less this stack's.", "check_against_measurements": "This method missed its check: for six elements, differences between mean shifts were 0.32 V off, where 0.25 was allowed and predicting no change gives 0.44. That supports a large change's direction, and not its size. The other quantities are unchecked. No measured shift was compared for Ca.", "limits": "There is no silicon channel, gate metal or fixed charge, and the layer was put at the interface by hand. The potentials have no explicit long-range electrostatics. PET-MAD's energies favour large dipoles more than r²SCAN's do, so it probably exaggerates differences between layers. The slab's free faces can set its gap. The melt's height is fixed by an assumed volume for each oxide, which the added thickness mostly repeats.", "note": "This is one small glass. Its step scatters from glass to glass by 0.6 to 1.2 V, depending on the layer, so only the mean of many is a prediction. A state's shares are as the DFT code divides it among the atoms, and another division would give other shares.", "zero_of_the_shifts": "The blank only adds HfO₂ to HfO₂, which should shift nothing, yet its vacuum step lies 0.26 ± 0.05 V from that of the stack with no layer, for an unknown cause. So the zero of these shifts is unsure by about that much, and those from the blank were mostly more negative than the measured ones.", "threshold_shift_of_all_cells_V": {"mean": -0.598, "standard_error": 0.076, "cells": 128, "mean_from_the_stack_with_no_layer": -0.333}, "r2SCAN": {"vacuum_step_hafnia_less_silica_eV": -1.117, "slab_gap_eV": 4.298, "highest_filled_state_shares": {"O": 0.95, "Si": 0.0, "Hf": 0.05, "Ca": 0.01, "Mg": 0.0}, "lowest_empty_state_shares": {"O": 0.39, "Si": 0.0, "Hf": 0.6, "Ca": 0.0, "Mg": 0.0}, "threshold_shift_V": -1.268, "largest_force_left_eV_per_angstrom": 0.083, "dopants": {"Ca": {"effective_coordination_number": 4.65, "oxygen_bond_angstrom": 2.344, "share_of_its_oxygens_on_Si": 0.5, "share_of_its_oxygens_on_Hf": 0.5}, "Mg": {"effective_coordination_number": 4.38, "oxygen_bond_angstrom": 2.056, "share_of_its_oxygens_on_Si": 0.5, "share_of_its_oxygens_on_Hf": 0.5}}, "Si_O_Si_bridges": 44, "oxygens_on_one_Si": 8, "O_O_bonds": 0}, "structure_from_the_learned_potentials": {"cell_angstrom": [10.5, 10.5, 28.0], "elements": "O Si Si Si O O O Si O O O Si Si O Si O Si Si Si O Si O O Si O O O Si Si O O O O O Si O O Si O O Si O O O O Si O O Si O O O O Si O Si O O O Si Si O O Si O O O O O O O O Hf O O Hf O O O O Hf O O Hf Hf O Hf O O O Hf O Hf O O O O O Hf O Hf O O O Hf O O Hf O O Hf Hf O O Hf O O O O Hf Hf O O O O Hf O Hf O O Hf O O O Hf O O O Hf O Hf O O Hf Ca O Mg O Mg O O O Mg Ca Ca Ca O O Mg O", "tags": "1110001111100100011011100101100111000101100000110010101100000111001000012121221112122112221111122121211122121111212222112211112222121122222211211111111111111111", "positions_angstrom": [[2.742, 4.675, 11.97], [4.148, 3.974, 11.493], [6.386, 7.478, 9.196], [1.159, 3.825, 5.941], [6.919, 7.622, 5.957], [6.469, 1.469, 6.178], [10.16, 4.082, 9.852], [9.001, 3.455, 10.786], [9.683, 10.436, 12.637], [7.54, 0.563, 11.257], [1.564, 6.319, 13.808], [8.874, 3.632, 6.266], [10.361, 4.846, 8.442], [1.231, 3.644, 14.116], [3.841, 4.795, 5.745], [1.033, 4.197, 7.528], [7.846, 0.888, 6.856], [7.171, 1.216, 9.833], [4.655, 10.032, 9.878], [4.77, 3.497, 5.346], [8.013, 7.353, 11.865], [10.23, 0.822, 10.228], [7.024, 0.337, 17.048], [8.081, 8.376, 6.84], [1.217, 0.791, 8.178], [8.265, 4.637, 11.577], [1.856, 8.238, 7.358], [2.132, 4.841, 13.498], [0.678, 10.344, 9.357], [8.982, 2.022, 6.56], [10.392, 9.069, 8.81], [3.476, 4.74, 14.48], [5.423, 8.602, 9.882], [5.466, 4.96, 11.77], [2.26, 1.358, 7.075], [3.602, 4.779, 7.344], [3.718, 9.927, 8.568], [8.047, 10.276, 12.578], [2.317, 4.683, 5.152], [7.795, 2.71, 9.992], [2.347, 10.008, 11.822], [7.567, 8.204, 8.4], [1.594, 2.268, 5.926], [10.159, 4.002, 5.315], [4.715, 6.122, 5.423], [6.066, 3.047, 6.229], [7.21, 6.867, 10.48], [5.578, 0.87, 9.735], [0.318, 7.854, 7.834], [0.245, 6.421, 8.608], [1.719, 9.633, 10.369], [8.157, 9.908, 6.299], [1.561, 0.95, 12.171], [4.162, 3.597, 8.286], [9.746, 2.553, 11.985], [6.918, 4.816, 12.473], [7.372, 3.883, 5.705], [3.384, 2.216, 7.887], [7.768, 0.681, 8.441], [3.17, 9.232, 7.192], [5.41, 7.195, 6.433], [4.058, 3.857, 9.862], [9.566, 7.35, 12.086], [10.487, 1.091, 11.809], [5.585, 6.609, 7.948], [2.811, 0.039, 6.299], [3.944, 10.248, 11.374], [9.612, 7.793, 6.713], [8.996, 4.578, 7.589], [4.389, 8.449, 6.501], [5.712, 3.369, 7.801], [7.246, 6.37, 13.047], [4.02, 0.006, 22.419], [1.956, 7.223, 16.857], [5.492, 0.007, 21.034], [3.063, 10.431, 18.678], [2.728, 8.764, 22.791], [8.012, 7.005, 20.84], [4.245, 8.749, 18.992], [7.156, 8.805, 18.999], [0.336, 1.542, 17.375], [8.016, 3.506, 20.841], [9.87, 7.442, 17.847], [4.02, 3.507, 22.422], [6.604, 5.259, 21.325], [4.104, 5.334, 18.944], [7.5, 6.608, 15.245], [5.487, 7.008, 21.032], [10.421, 1.756, 22.842], [10.421, 8.758, 22.844], [5.364, 1.761, 17.118], [7.112, 6.687, 17.299], [7.974, 3.461, 18.757], [6.778, 1.732, 19.234], [1.618, 5.278, 19.105], [2.767, 0.008, 20.833], [5.168, 8.755, 22.847], [1.649, 8.772, 19.11], [9.272, 3.506, 22.422], [4.109, 3.735, 17.029], [1.354, 5.261, 21.32], [1.582, 1.745, 19.198], [9.711, 1.664, 15.756], [1.483, 3.25, 17.035], [1.357, 1.759, 21.318], [0.236, 7.01, 21.029], [9.08, 5.48, 15.419], [6.607, 1.757, 21.327], [4.563, 7.128, 17.088], [9.316, 1.956, 18.678], [5.824, 8.785, 17.351], [8.378, 6.709, 18.804], [5.492, 3.508, 21.035], [9.274, 4.938, 18.504], [1.356, 8.759, 21.317], [0.241, 0.008, 21.028], [10.419, 5.258, 22.844], [5.166, 5.258, 22.848], [4.668, 2.039, 15.23], [2.798, 3.583, 18.687], [9.27, 7.007, 22.421], [8.018, 0.001, 20.841], [6.785, 5.181, 19.242], [6.704, 3.446, 17.187], [2.17, 8.974, 12.999], [8.112, 0.208, 18.743], [2.765, 3.509, 20.838], [9.275, 0.005, 22.421], [7.978, 5.259, 22.795], [7.981, 1.759, 22.796], [0.559, 8.768, 16.959], [2.725, 5.263, 22.791], [5.852, 5.529, 15.399], [6.996, 3.719, 13.626], [6.606, 8.757, 21.325], [2.76, 7.016, 20.835], [0.24, 3.509, 21.029], [2.728, 1.76, 22.79], [4.017, 7.009, 22.42], [5.169, 1.757, 22.847], [3.022, 7.097, 18.681], [1.734, 0.046, 17.067], [7.978, 8.756, 22.798], [5.511, 5.235, 17.494], [0.349, 5.443, 16.965], [10.227, 8.773, 15.182], [5.242, 3.84, 14.511], [4.469, 2.693, 12.378], [2.764, 3.155, 15.498], [6.91, 8.546, 15.616], [7.45, 0.411, 13.91], [7.437, 8.804, 12.337], [8.534, 10.395, 15.569], [5.25, 0.936, 13.312], [9.383, 3.411, 14.36], [3.41, 6.976, 15.036], [4.055, 1.775, 18.658], [9.652, 10.165, 17.593], [0.45, 7.932, 13.409], [4.522, 10.313, 17.054]]}, "structure_after_r2SCAN": {"cell_angstrom": [10.5, 10.5, 28.0], "elements": "O Si Si Si O O O Si O O O Si Si O Si O Si Si Si O Si O O Si O O O Si Si O O O O O Si O O Si O O Si O O O O Si O O Si O O O O Si O Si O O O Si Si O O Si O O O O O O O O Hf O O Hf O O O O Hf O O Hf Hf O Hf O O O Hf O Hf O O O O O Hf O Hf O O O Hf O O Hf O O Hf Hf O O Hf O O O O Hf Hf O O O O Hf O Hf O O Hf O O O Hf O O O Hf O Hf O O Hf Ca O Mg O Mg O O O Mg Ca Ca Ca O O Mg O", "tags": "1110001111100100011011100101100111000101100000110010101100000111001000012121221112122112221111122121211122121111212222112211112222121122222211211111111111111111", "positions_angstrom": [[2.598, 4.739, 11.846], [4.018, 4.028, 11.455], [6.359, 7.495, 9.17], [1.159, 3.825, 5.941], [6.919, 7.622, 5.957], [6.469, 1.469, 6.178], [10.133, 4.081, 9.849], [8.944, 3.462, 10.751], [9.61, 10.43, 12.599], [7.532, 0.54, 11.178], [1.333, 6.388, 13.628], [8.874, 3.632, 6.266], [10.361, 4.846, 8.442], [0.995, 3.719, 13.925], [3.841, 4.795, 5.745], [1.033, 4.197, 7.528], [7.846, 0.888, 6.856], [7.132, 1.233, 9.799], [4.637, 10.05, 9.882], [4.77, 3.497, 5.346], [7.931, 7.354, 11.792], [10.211, 0.833, 10.21], [6.688, 0.355, 16.834], [8.081, 8.376, 6.84], [1.217, 0.791, 8.178], [8.187, 4.637, 11.535], [1.856, 8.238, 7.358], [1.919, 4.916, 13.351], [0.661, 10.353, 9.354], [8.982, 2.022, 6.56], [10.392, 9.069, 8.81], [3.223, 4.824, 14.368], [5.428, 8.636, 9.876], [5.339, 5.016, 11.688], [2.26, 1.358, 7.075], [3.602, 4.779, 7.344], [3.718, 9.927, 8.568], [7.972, 10.27, 12.518], [2.317, 4.683, 5.152], [7.736, 2.732, 9.951], [2.302, 10.026, 11.83], [7.567, 8.204, 8.4], [1.594, 2.268, 5.926], [10.159, 4.002, 5.315], [4.715, 6.122, 5.423], [6.066, 3.047, 6.229], [7.14, 6.831, 10.43], [5.536, 0.905, 9.721], [0.318, 7.854, 7.834], [0.245, 6.421, 8.608], [1.695, 9.644, 10.377], [8.157, 9.908, 6.299], [1.495, 0.954, 12.178], [4.162, 3.597, 8.286], [9.654, 2.546, 11.946], [6.798, 4.829, 12.371], [7.372, 3.883, 5.705], [3.384, 2.216, 7.887], [7.768, 0.681, 8.441], [3.17, 9.232, 7.192], [5.41, 7.195, 6.433], [3.993, 3.837, 9.843], [9.486, 7.352, 11.942], [10.421, 1.098, 11.796], [5.585, 6.609, 7.948], [2.811, 0.039, 6.299], [3.906, 10.265, 11.374], [9.612, 7.793, 6.713], [8.996, 4.578, 7.589], [4.389, 8.449, 6.501], [5.712, 3.369, 7.801], [7.131, 6.375, 12.937], [3.61, 0.054, 22.238], [1.578, 7.288, 16.672], [5.083, 0.056, 20.853], [2.694, 10.472, 18.515], [2.318, 8.812, 22.61], [7.603, 7.054, 20.658], [3.847, 8.772, 18.814], [6.768, 8.86, 18.814], [0.007, 1.624, 17.248], [7.606, 3.555, 20.659], [9.477, 7.544, 17.707], [3.611, 3.555, 22.24], [6.195, 5.308, 21.144], [3.72, 5.368, 18.786], [7.115, 6.67, 15.097], [5.078, 7.056, 20.85], [10.012, 1.804, 22.661], [10.011, 8.806, 22.663], [5.022, 1.812, 17.027], [6.725, 6.8, 17.13], [7.614, 3.523, 18.586], [6.379, 1.768, 19.026], [1.225, 5.343, 18.93], [2.357, 0.056, 20.652], [4.758, 8.804, 22.666], [1.253, 8.828, 18.929], [8.862, 3.555, 22.241], [3.772, 3.742, 16.907], [0.944, 5.309, 21.138], [1.183, 1.811, 19.03], [9.442, 1.827, 15.594], [1.144, 3.331, 16.87], [0.948, 1.807, 21.137], [-0.173, 7.058, 20.848], [8.745, 5.591, 15.302], [6.198, 1.805, 21.146], [4.156, 7.121, 16.936], [8.927, 2.007, 18.497], [5.405, 8.8, 17.163], [7.984, 6.78, 18.636], [5.082, 3.556, 20.853], [8.882, 5.014, 18.333], [0.947, 8.808, 21.136], [-0.168, 0.057, 20.847], [10.009, 5.306, 22.663], [4.756, 5.306, 22.666], [4.408, 2.081, 15.107], [2.433, 3.636, 18.525], [8.86, 7.056, 22.24], [7.609, 0.049, 20.66], [6.394, 5.238, 19.054], [6.365, 3.493, 17.022], [2.124, 8.991, 13.014], [7.725, 0.25, 18.55], [2.355, 3.558, 20.656], [8.865, 0.053, 22.239], [7.569, 5.308, 22.614], [7.572, 1.808, 22.615], [0.207, 8.831, 16.815], [2.315, 5.311, 22.609], [5.57, 5.501, 15.238], [6.823, 3.725, 13.513], [6.196, 8.806, 21.143], [2.351, 7.065, 20.654], [-0.17, 3.558, 20.848], [2.319, 1.808, 22.609], [3.608, 7.057, 22.238], [4.759, 1.805, 22.666], [2.625, 7.12, 18.505], [1.376, 0.113, 16.908], [7.569, 8.805, 22.616], [5.137, 5.272, 17.325], [-0.018, 5.524, 16.838], [9.898, 8.848, 15.024], [4.984, 3.842, 14.286], [4.327, 2.785, 12.399], [2.474, 3.225, 15.346], [6.126, 8.486, 15.309], [7.315, 0.433, 13.805], [7.368, 8.796, 12.292], [8.366, 10.637, 15.462], [5.118, 0.946, 13.309], [9.165, 3.574, 14.218], [3.126, 7.14, 14.833], [3.662, 1.822, 18.537], [9.294, 10.26, 17.394], [0.24, 8.004, 13.316], [4.153, 10.384, 16.929]]}, "run_times": ["melt and quench of 2 cells with the learned potential PET-MAD, 64 runs (160 atoms): 2,110 to 10,808 s each on 4 vCPUs (AMD EPYC, Intel Xeon).", "r²SCAN relaxation, 128 runs (160 atoms): 82 to 822 s each on 16 vCPUs (AMD EPYC, Intel Xeon).", "HSE06 single point, 4 runs (160 atoms): 378 to 899 s each on 16 vCPUs (AMD EPYC, Intel Xeon)."]}